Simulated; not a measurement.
{"formula": "Sr5CaAl2O8F2", "space_group": "Fmm2", "property": "point defect", "of": {"defect": "La on Sr's site", "site": ["Sr", "8d", 0.1678, 0, 0.3359]}, "method": {"name": "r²SCAN supercell at one k-point, searched from several starting structures in PBEsol, corrected for its size, and set against HSE06's band edges", "program": "VASP 6.6.1, with our DFT code for the band edges and the permittivity, and pydefect 0.10.1 for the correction"}, "notes": ["Where La has a partly filled d or f shell, its levels are less sure, since r²SCAN misplaces such a shell.", "The remaining notes are on the crystal's structure and ground state.", "The gap in r²SCAN is typically 20 to 30% too narrow, by our tests."], "caution": "Some of these results are doubtful; see the notes after them.", "structure": {"cell": {"a": 9.514, "b": 11.077, "c": 9.41}, "sites": [["Sr", "4a", 0, 0, 0], ["Sr", "8b", 0.25, 0.25, 0.0903], ["Sr", "8d", 0.1678, 0, 0.3359], ["Ca", "4a", 0, 0, 0.6623], ["Al", "8c", 0, 0.2497, 0.3366], ["O", "8c", 0, 0.1471, 0.4831], ["O", "8c", 0, 0.1466, 0.1934], ["O", "16e", 0.1418, 0.1473, 0.8327], ["F", "8d", 0.2441, 0, 0.5872]], "relaxed_in": "r²SCAN", "starting_structure": "a calculated one from the Materials Project"}, "values": {"host_band_gap_eV": 5.99, "stable_charges": [1, 0], "further_charges_may_be_stable": true, "transition_levels": [{"charges": "+1/0", "above_valence_band_eV": null, "below_conduction_band_eV": null}], "formation_energy_with_fermi_level_at_valence_band_top_eV": {"+1": -3.36, "0": null, "-1": 8.22}, "formation_energy_with_fermi_level_in_mid_gap_eV": -0.36, "growth_for_these_energies": {"favours_the_defect": "most", "chemical_potentials_from_elements_at_0_K_eV": {"La": -1.14, "Sr": -0.53}, "in_equilibrium_with": ["the phases into which the crystal would decompose, in its place", "solid SrF₂ from the Materials Project", "solid Sr₂Al₃O₆F (structure by analogy)", "solid Sr₃AlO₄F from the Materials Project", "solid LaAlO₃ from the Materials Project", "solid Sr₆Al₇O₁₆ (structure by analogy)"]}, "unpaired_electrons": {"+1": 0, "0": 1}}, "ground_state": {"method": "r²SCAN", "program": "our DFT code", "energy_above_hull_meV_per_atom": 9, "magnetic_order": "none"}, "notes_on_the_results": {"notes": ["Charges from +1 to −1 were calculated, in a supercell of 72 atoms whose images lie 9.5 Å apart. There, at one mean-value k-point, away from Γ, VASP relaxed 13 defect structures with PBEsol, and then, with r²SCAN, the best at each charge that the defect held. A relaxation stops, often at its first step in the second functional, once it is predicted to gain under 4 meV more in the first or 8 meV in the second, and that gain is counted. One that runs out of steps may have up to 50 meV left. The size correction (after Kumagai and Oba) uses a static permittivity of 16.1 to 17.1 by axis. Of three sites it is on the one that is lowest at a charge of +1, by 0.01 and 0.13 eV in PBEsol. Its other charges were started only there, and on another site its levels may differ.", "Aligned by the mean electrostatic potential, HSE06's valence-band top lies 0.77 eV below r²SCAN's, and its conduction-band bottom 0.08 eV above r²SCAN's, whose gap is 5.14 eV with the supercell's settings. Unless it is said below, a deep level stays put while those edges move, so its depth changes by that edge's shift.", "It isn't known whether the defect can turn negative.", "At a charge of +1, it has 6 O at 2.38 to 2.58 Å and 2 F at 2.48 Å, where Sr had 6 O at 2.44 to 2.67 Å and 2 F at 2.48 Å. At a charge of 0 the defect has the localised electron. 90% of its orbital is on one La, with 6% on one Sr nearby. The La's 6 bonds to O, of 2.38 to 2.58 Å, lengthen by between 0.07 and 0.15 Å, and its 2 bonds to F, of 2.48 Å, lengthen by 0.02 Å.", "These energies put the crystal 9 meV per atom above its competing phases of other formulas, which is within the functional's error, so it is taken as level with them, which narrows the chemical potentials' range or fixes them.", "The following capture's numbers are only for information, and aren't settled, since the energy of one of its two charges isn't. At a charge of 0 the defect can capture a hole from the valence-band top, which frees 4.67 eV. The atoms then move, by 2.3 amu^½ Å in mass-weighted distance, and give 1.11 eV to phonons, so the emission peaks at 3.56 eV. Of that relaxation, 0.49 eV is the correction for the cell's size, mostly for the ions' polarisation beyond it. The motion and its forces are only those within the cell. By the forces that set off that motion, the phonons' mean energy is 58 meV, and so the Huang–Rhys factor is 19. That makes the band 0.60 eV wide at half its height in the cold, and 0.66 eV at 300 K. The two states' parabolas cross 2.9 eV up, which is the classical barrier to capture without light. Any error in HSE06's gap passes into these energies.", "At a charge of 0 the electron settles on La, whose empty 4f levels r²SCAN puts too low, so that charge's energy and levels aren't settled.", "These numbers aren't settled, and are only for information. With the Fermi level at the valence-band top, the formation energy came out at 1.31 eV at a charge of 0. A localised carrier's energy is from an orbital of the distorted cell without it, and moves with its band edge from r²SCAN to HSE06. Counted from the valence-band top, the runs put the level (+1/0) at 4.67 eV.", "F₂ and O₂ are taken as no richer than at 1000 K and 1 bar, and all else is at 0 K. With the Fermi level less than 3.36 eV above the valence-band top its energy is below zero, so it would form until it had pushed the Fermi level back.", "Only the nearest neighbours are listed, so longer bonds may be left out. HSE06 often makes so wide a gap too narrow, by a few tenths of an eV or, in the widest, by over 2 eV, so levels may lie further from one edge or both than is given, and one just inside the true gap may be missed. The edges' error also passes into the formation energies of charged states, and of those with a shallow or localised carrier."], "on_the_method": {"known_error": "Twenty donors' levels were 0.15 eV from measured ones on average, but the seven deeper than 0.1 eV were 0.4 off and the worst 1.4; formation energies were 0.5 eV off for Schottky and Frenkel pairs, nearly all in halides, and a like calculation of neutral oxygen vacancies was 0.8 eV off."}}, "run_times": {"this_property": ["Our DFT code, r²SCAN single point (18 atoms, 36 k-points): 14 s on 4 vCPUs (Intel Xeon).", "Our DFT code, HSE06 single point with band energies (18 atoms, 3×3×3 k-mesh, bands at 2 k-points): 69 s on 16 vCPUs (Intel Xeon).", "Our DFT code, r²SCAN single point with band energies (18 atoms, 75 k-points, bands at 4 k-points): 16 s on 4 vCPUs (Intel Xeon).", "Our DFT code, r²SCAN DFPT Γ-point phonons, permittivity and Born charges with their ground state (18 atoms, 36 k-points, further k-points of its own for the field's response): 35 s on 16 vCPUs (AMD EPYC).", "pydefect, finite-size charge corrections, 18 runs: 2 to 5 s each on 4 vCPUs, summing to 52 s.", "Its runs, timed or not, include those on the perfect crystal, and any on an element, but not those behind its hull of competing phases."]}}